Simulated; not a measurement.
{"formula": "Ba3CaSb2O9", "space_group": "P-3m1", "property": "orbital make-up of the electronic states", "method": {"name": "r²SCAN, with Löwdin's projections of the states", "program": "our DFT code", "known_error": "In our tests on 61 crystals, our DFT code and VASP agreed within 0.05 eV on a centre and 1 point on a share nine times in ten, but another choice of orbitals often changes a share by 10 to 60% of itself, and typically moves a centre by 0.1 eV, or by 0.3 for an early metal's d and 0.7 for a metal's p."}, "notes": ["Our DFT code projects the states on free atoms' orbitals, made orthogonal by Löwdin's method, and our own script averages over energy, so counts and shares are approximate.", "A shell's centre is the mean energy of the middle 80% of its filled states, over all its element's atoms, and its marks are the means around their 10% and 90% points. Its count includes its share of the bonds, so a formally empty shell has one too.", "What a shell has below the lowest energy that is counted, as in the 2s bands of N, O and F, is left out, so its count can be short.", "Energies are from the valence-band top, and states are counted down to −12 eV, or −17 for Ba 5p and Sb 5s. A shell may have gaps between its marks, so its centre is a mean and needn't be a level. Weight in a distant band can pull a mark far out, and the centre too.", "The shares of the highest filled and the lowest empty state are means over any states that are degenerate with them. Those within 0.3 eV can differ, since a flatter band nearby can outweigh that state.", "The rest of the states lies in shells that aren't named, such as most elements' outer s, or in no orbital, as between the atoms. Most metals' empty p shells aren't projected on, so their neighbours' counts and shares take in part of that weight.", "The empty d shells of Ba and Ca are projected on for the shares, and not for the counts.", "The d shells of Ba and Ca are wide enough to take in part of the neighbours' states, so their weight in the filled states can be too high.", "These states are calculated without spin–orbit coupling, which would split Ba 5p and Sb 5p.", "The remaining notes are on the crystal's structure and ground state.", "The gap in r²SCAN is typically 20 to 30% too narrow, by our tests."], "caution": "The crystal's structure or ground state is in some doubt; see the notes after the results.", "values": {"filled_shells": {"Ba 5p": {"electrons_per_atom": 5.9, "centre_eV": -10.52, "lower_mark_eV": -10.8, "upper_mark_eV": -9.7}, "Sb 5s": {"electrons_per_atom": 0.7, "centre_eV": -7.67, "lower_mark_eV": -9.0, "upper_mark_eV": -5.6}, "Sb 5p": {"electrons_per_atom": 1.1, "centre_eV": -4.22, "lower_mark_eV": -6.8, "upper_mark_eV": -2.5}, "O 2p": {"electrons_per_atom": 5.2, "centre_eV": -1.75, "lower_mark_eV": -4.8, "upper_mark_eV": -0.4}}, "shares_within_0.3_eV_of_the_valence_band_top_percent": {"O 2p": 96, "Ba 5d": 2, "the rest": 2}, "shares_within_0.3_eV_of_the_conduction_band_bottom_percent": {"Sb 5s": 33, "O 2p": 26, "Sb 5p": 16, "Ca 3d": 1, "the rest": 25}, "shares_of_the_highest_filled_state_percent": {"O 2p": 98, "the rest": 1}, "shares_of_the_lowest_empty_state_percent": {"Sb 5s": 33, "O 2p": 23, "Sb 5p": 16, "Ca 3d": 1, "the rest": 28}}, "structure": {"cell": {"a": 5.894, "c": 7.279}, "sites": [["Ba", "1a", 0, 0, 0], ["Ba", "2d", "1/3", "2/3", 0.3402], ["Ca", "1b", 0, 0, 0.5], ["Sb", "2d", "1/3", "2/3", 0.8348], ["O", "3e", 0.5, 0, 0], ["O", "6i", 0.1756, 0.8244, 0.6875]], "relaxed_in": "r²SCAN", "starting_structure": "a calculated one from the Alexandria database"}, "ground_state": {"method": "r²SCAN", "program": "our DFT code", "energy_above_hull_meV_per_atom": 7, "magnetic_order": "none"}, "notes_on_the_results": {"notes": ["The highest energy at which Ba 5p holds most of the states is −10.15 eV, and the next band begins 0.80 eV above that.", "The remaining notes are on the crystal's structure and ground state.", "The crystal lies 7 meV per atom above another structure of this formula, a measured one (COD 2104082) in space group C2/c."]}, "run_times": {"this_property": ["Our DFT code, r²SCAN single point with density of states, 2 runs (15 atoms, 100 k-points, 968-point k-mesh for the density of states): 13 to 18 s each on 16 vCPUs (AMD EPYC).", "Of these, the runs added for the analysis of the shells (methods run: r²SCAN) used 3.5 vCPU-minutes.", "Of these, the runs added for the analysis of the band edges (methods run: r²SCAN) used 4.8 vCPU-minutes.", "A calculation may also rest on runs that weren't added for it."]}}